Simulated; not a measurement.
{"formula": "Cs2Rb3InCl6", "space_group": "C2/m", "property": "relaxed structure and formation energy", "method": {"name": "r²SCAN+rVV10", "program": "dft"}, "notes": ["A learned potential took the relaxation's first steps, and DFT finished it. No distortion of lower symmetry was looked for, except any that an order of spins or orbitals brings, so the crystal may be unstable against one.", "The hull is built from a list of measured and predicted phases of these elements, in the same method. Most of those were relaxed by a learned potential and then loosely by DFT, which in a few left the potential's cell as it was.", "A label such as Rb1 counts that element's sites, in the structure's order.", "The formation energy is relative to bcc Cs, bcc Rb, fcc In and Cl₂ molecules.", "Our list of phases has no other structure of this formula, so none was compared.", "The gap of a halide in r²SCAN+rVV10 is typically 25 to 35% too narrow, by our tests."], "values": {"formation_energy_eV_per_atom": -2.049, "energy_above_hull_meV_per_atom": 58, "cohesive_energy_eV_per_atom": 3.26, "band_gap_eV": 3.77, "gap_is_direct": false, "least_direct_gap_eV": 3.9, "density_g_per_cm3": 3.22, "volume_Å3_per_atom": 36.57, "magnetic_order": "none", "dimensions_of_bonding": 3, "is_polar": false, "nearest_neighbours_Å": {"Rb–Cl": 3.23, "In–Cl": 3.26, "Cs–Cl": 3.38}, "neighbours": {"Cs": "6 Cl at 3.38 to 3.43 Å [CsCl₆ octahedron, angles 86 to 93°]", "Rb1": "6 Cl (2 at 3.24 and 4 at 3.36 Å) [RbCl₆ octahedron]", "Rb2": "6 Cl (3 at 3.23, 2 at 3.25 and 1 at 3.36 Å) [RbCl₆ octahedron]", "In": "6 Cl (2 at 3.26 and 4 at 3.28 Å) [InCl₆ octahedron, angles 86 to 94°]", "Cl1": "3 Rb (1 at 3.24 and 2 at 3.25 Å) and 3 Cs (2 at 3.42 and 1 at 3.43 Å)", "Cl2": "3 Rb (2 at 3.23 and 1 at 3.36 Å), 1 In at 3.26 Å and 2 Cs at 3.39 Å", "Cl3": "3 Rb (1 at 3.23 and 2 at 3.36 Å), 2 In at 3.28 Å and 1 Cs at 3.38 Å"}, "lowest_mixture_of_other_formulas": [{"formula": "RbCl", "space_group": "Pm-3m", "share_of_atoms": 0.5, "formation_energy_eV_per_atom": -2.282, "structure_is_from": "the Materials Project"}, {"formula": "Cs3InCl6", "space_group": "Pbcm", "share_of_atoms": 0.278, "formation_energy_eV_per_atom": -2.076, "structure_is_by_analogy": true}, {"formula": "CsCl", "space_group": "Pm-3m", "share_of_atoms": 0.167, "formation_energy_eV_per_atom": -2.341, "structure_is_from": "the Materials Project"}, {"formula": "In", "share_of_atoms": 0.056}], "energy_above_that_mixture_meV_per_atom": 58}, "structure": {"cell": {"a": 20.498, "b": 4.683, "c": 9.421, "beta": 103.94}, "sites": [["Cs", "4i", 0.3353, 0, 0.1702], ["Rb", "2a", 0, 0, 0], ["Rb", "4i", 0.3325, 0, 0.6643], ["In", "2c", 0, 0, 0.5], ["Cl", "4i", 0.1629, 0, 0.0936], ["Cl", "4i", 0.1635, 0, 0.5692], ["Cl", "4i", 0.495, 0, 0.7416]], "relaxed_in": "r²SCAN+rVV10", "before_relaxation": {"source": "a calculated one from the Alexandria database", "space_group": "C2/m", "cell": {"a": 20.939, "b": 4.8, "c": 9.611, "beta": 103.39}, "sites": [["Cs", "4i", 0.3349, 0, 0.1707], ["Rb", "2a", 0, 0, 0], ["Rb", "4i", 0.3343, 0, 0.6647], ["In", "2c", 0, 0, 0.5], ["Cl", "4i", 0.1628, 0, 0.0916], ["Cl", "4i", 0.1633, 0, 0.5706], ["Cl", "4i", 0.4965, 0, 0.7407]]}}, "notes_on_the_results": {"notes": ["Through its 6 Cl, In shares edges with 2 In. That count leaves out Cs and Rb.", "The RbCl in the mixture lies 5 meV per atom below its usual form, which is in space group Fm-3m (COD 9009736).", "No moments survive from a start with parallel spins.", "The band gap is indirect, from the zone-boundary point k = (0.5, 0.5, −0.5) to the zone-boundary point k = (0, 0, 0.5). The least direct gap lies at the zone-boundary point k = (0, 0, 0.5). Here k is in the reciprocal axes of the conventional cell."], "on_the_method": {"known_error": "On compounds with a large volume per atom in our tests, it missed measured formation enthalpies by 0.06 eV per atom and volumes by 1.7% on average. Its competing phases and elements may have used any of our builds. Put on one zero, their energies agreed within 0.13 meV per atom in nine of ten, but about one magnetic run in fifty ended in another state."}}, "run_times": {"relaxation_and_ground_state": ["The learned potential PET-MAD, first guess at the structure, which DFT may not use (12 atoms): 12 s on 4 vCPUs (Intel Xeon).", "r²SCAN+rVV10 single point (12 atoms, 24 k-points, spin-polarised): 9 s on 4 vCPUs (AMD EPYC).", "r²SCAN+rVV10 relaxation, 2 runs (12 atoms): 13 s (96 k-points, 2 steps) and 14 s (24 k-points, 6 steps) on 16 vCPUs (Intel Xeon).", "r²SCAN+rVV10 single point with band energies, 3 runs (12 atoms, 24 k-points): from 4 s (bands at 50 k-points) to 14 s (bands at 75 k-points) on 16 vCPUs, summing to 29 s.", "Together these used 16 vCPU-minutes."]}}